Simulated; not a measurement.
{"formula": "GaAlSbAs", "space_group": "R3m", "property": "Seebeck coefficient against doping and temperature", "of": {"carriers": "holes"}, "method": {"name": "Boltzmann equation at a constant relaxation time, on r²SCAN's bands with spin–orbit coupling and without rVV10", "program": "The DFT code and BoltzTraP2 26.3.1", "known_error": "In our tests on six undoped semimetals at 300 K, it had the wrong sign in four, and missed the measured coefficients by 9 to 177 μV/K. In later tests with the DFT code on ScAs and WSi₂, whose bands overlap by over 1 eV, it had the right signs, and missed their small coefficients by up to 7 μV/K. In our tests on 18 doped crystals with gaps under 1 eV in r²SCAN, it missed 76 measured coefficients by 24 μV/K in the median, and nine in ten by under 100."}, "notes": ["BoltzTraP2 interpolated the bands from 245 k-points that symmetry leaves distinct, and misses further points near the edges by about 1 meV.", "The undoped values hang on the gap, and the coefficient above all on the assumption that electrons and holes have the same relaxation time.", "Each mass is that of one parabolic band with as many holes and the same conductivity or Seebeck coefficient. Those are of the holes alone, and count the undoped crystal's own among them.", "The values without an axis are for grains of all orientations side by side.", "While one sign of carrier conducts, the coefficient depends on how the relaxation time changes with energy, and not on its length. The second set of values has scattering in proportion to the density of states, which in doped crystals missed measurements by more, nearly always falling short, and sometimes had the wrong sign.", "Doping only moves the Fermi level in the static crystal's bands, which is crude at 10²¹ per cm³. Phonon drag and polarons are left out, and whether the crystal can be so doped or so heated isn't calculated."], "caution": "Some of these results are doubtful; see the notes after them.", "values": {"net_doping_per_cm3": [1e+18, 1e+19, 1e+20, 1e+21], "seebeck_coefficient_microvolt_per_K": {"300 K": [3, 125, 68, 27], "600 K": [-28, 37, 126, 55], "900 K": [-34, -2, 145, 81]}, "seebeck_coefficient_with_scattering_by_density_of_states_microvolt_per_K": {"300 K": [-101, -2, 24, 10], "600 K": [-117, -114, 11, 20], "900 K": [-100, -106, -56, 27]}, "seebeck_coefficient_by_axis_microvolt_per_K": {"a": {"300 K": [0, 136, 73, 26], "600 K": [-24, 45, 132, 52], "900 K": [-33, 3, 152, 77]}, "c": {"300 K": [12, 95, 34, 35], "600 K": [-41, 4, 89, 70], "900 K": [-41, -21, 109, 102]}}, "conductivity_over_relaxation_time_1e18_per_ohm_m_s": {"300 K": [0.8, 1.2, 6.6, 44], "600 K": [2.3, 2.2, 6.4, 43], "900 K": [4.1, 3.9, 6.5, 42]}, "conductivity_over_relaxation_time_by_axis_1e18_per_ohm_m_s": {"a": {"300 K": [0.88, 1.3, 8.6, 58], "600 K": [2.7, 2.6, 8.2, 56], "900 K": [5.0, 4.8, 8.3, 55]}, "c": {"300 K": [0.65, 0.99, 2.8, 17], "600 K": [1.5, 1.4, 2.7, 17], "900 K": [2.3, 2.2, 2.8, 17]}}, "undoped_seebeck_coefficient_microvolt_per_K": {"300 K": -23, "600 K": -35, "900 K": -38}, "undoped_seebeck_coefficient_with_scattering_by_density_of_states_microvolt_per_K": {"300 K": -112, "600 K": -117, "900 K": -99}, "undoped_seebeck_coefficient_by_axis_microvolt_per_K": {"a": {"300 K": -27, "600 K": -32, "900 K": -36}, "c": {"300 K": -10, "600 K": -46, "900 K": -43}}, "undoped_conductivity_over_relaxation_time_1e18_per_ohm_m_s": {"300 K": 0.82, "600 K": 2.3, "900 K": 4.1}, "undoped_conductivity_over_relaxation_time_by_axis_1e18_per_ohm_m_s": {"a": {"300 K": 0.9, "600 K": 2.7, "900 K": 5.0}, "c": {"300 K": 0.65, "600 K": 1.5, "900 K": 2.3}}, "undoped_carriers_of_each_sign_per_cm3": {"300 K": 2.9e+18, "600 K": 9.1e+18, "900 K": 1.8e+19}, "fermi_level_below_the_valence_band_top_eV": {"300 K": [0.0, 0.04, 0.16, 0.47], "600 K": [-0.03, 0.0, 0.14, 0.47], "900 K": [-0.06, -0.04, 0.1, 0.45]}, "conductivity_mass_in_electron_masses": {"300 K": [0.24, 0.27, 0.43, 0.64], "600 K": [0.35, 0.36, 0.45, 0.65], "900 K": [0.44, 0.44, 0.49, 0.66]}, "seebeck_mass_in_electron_masses": {"300 K": [0.34, 0.37, 0.5, 0.91], "600 K": [0.45, 0.47, 0.57, 0.92], "900 K": [0.56, 0.57, 0.64, 0.94]}, "highest_power_factor_over_relaxation_time_1e10_W_per_m_K2_s": {"300 K": 3.9, "600 K": 14, "900 K": 28}, "doping_at_that_power_factor_per_cm3": {"300 K": 5e+20, "600 K": 5e+20, "900 K": 7e+20}, "seebeck_coefficient_at_that_power_factor_microvolt_per_K": {"300 K": 41, "600 K": 74, "900 K": 92}, "with_a_coefficient_of_at_least_100_microvolt_per_K": {"highest_power_factor_over_relaxation_time_1e10_W_per_m_K2_s": {"300 K": 3.3, "600 K": 12, "900 K": 28}, "doping_at_that_power_factor_per_cm3": {"300 K": 4e+19, "600 K": 2e+20, "900 K": 6e+20}, "seebeck_coefficient_at_that_power_factor_microvolt_per_K": {"300 K": 101, "600 K": 101, "900 K": 101}}, "gap_of_these_bands_eV": 0.02}, "structure": {"cell": {"a": 4.178, "c": 20.489}, "sites": [["Ga", "3a", 0, 0, 0], ["Al", "3a", 0, 0, 0.4901], ["Sb", "3a", 0, 0, 0.8712], ["As", "3a", 0, 0, 0.3704]], "relaxed_in": "r²SCAN+rVV10", "starting_structure": "a calculated one from the Alexandria database"}, "ground_state": {"method": "r²SCAN+rVV10", "program": "dft", "energy_above_hull_meV_per_atom": 104, "magnetic_order": "none"}, "notes_on_the_results": {"notes": ["The undoped crystal's own electrons and holes change the coefficient by 10 μV/K or more up to 10¹⁹ per cm³ at 300 K, up to 10¹⁹ at 600 K and up to 10²⁰ at 900 K, and the second set's often at heavier doping and lower temperature too. Those values, of which some even have their sign reversed, hang on the gap, and on giving electrons and holes the same relaxation time. r²SCAN usually makes a gap too narrow. HSE06 gives these bands a gap of 0.04 eV.", "The bands have a gap of 0.02 eV, against a gap or overlap of under 0.05 eV without spin–orbit coupling. A narrow gap or an overlap can change much with the method, and these results with it.", "Within 0.3 eV of their top, the valence bands have maxima at a point near k = (0, 0, 0.25) (2 valleys) and at a point near k = (0.01, 0.01, 0) (one valley, in one spin–orbit branch, 0.27 eV lower). Here k is in the reciprocal axes of the conventional cell. Valleys with a barrier of under 15 meV between them count as one. Where the coupling parts the spins, a valley that is named for a point may lie beside it.", "If the real crystal has a gap, even HSE06 may leave it too narrow or closed, since the structure was relaxed without one, which can move the bonds that set it.", "The highest power factor is sought among the dopings of 10¹⁷ to 10²¹ per cm³ that give the coefficient the carriers' own sign, and leave the Fermi level within 0.5 eV of the gap. At 300, 600 and 900 K its coefficient is under 100 μV/K in size, so the carriers' own conduction of heat would leave a poor thermoelectric.", "The remaining notes are on the crystal's structure and ground state.", "The ground state's bands, in r²SCAN+rVV10, touch or overlap only slightly, and that functional can close a real gap."]}, "run_times": {"this_property": ["r²SCAN single point, 2 runs (4 atoms): 4 s (108 k-points) and 20 s (2,048 k-points) on 4 vCPUs (Intel Xeon).", "r²SCAN single point with band energies, 2 runs (4 atoms, 500 k-points): 5 s (bands at 3 k-points) and 11 s (bands at 213 k-points) on 4 vCPUs (Intel Xeon 6975P-C).", "r²SCAN single point with band energies (4 atoms, 500 k-points, bands at 663 k-points): 7 s on 16 vCPUs (AMD EPYC).", "r²SCAN+SOC single point with band energies, 4 runs (4 atoms, 500 k-points): from 5 s (bands at 34 k-points) to 26 s (bands at 88 k-points) on 16 vCPUs, summing to 48 s.", "BoltzTraP2, band interpolation and Boltzmann transport (4 atoms, 8 bands, 245 irreducible k-points): 23 s on 4 vCPUs (AMD EPYC).", "BoltzTraP2, band interpolation and search for valleys (4 atoms, 8 bands, 245 irreducible k-points): 23 s on 4 vCPUs (AMD EPYC).", "Together these used 20 vCPU-minutes."]}}